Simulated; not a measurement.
{"material": "amorphous SiO₂/largely crystalline HfO₂ with an oxide layer of 50% Dy and 50% Ra", "family": "dipole layers between amorphous silica and largely crystalline hafnia", "design": {"dopant": "Dy", "codopant": "Ra", "share": 50}, "added_cations_1e14_per_cm2": {"Dy": 3.63, "Ra": 3.63}, "method": "Learned potentials made this structure. NEP89 quenched the two films, and PET-MAD relaxed them, and then, with every mass set to 25 u, melted the middle of the stack at 5000 K, held it at 3200 K for 4.5 ps, cooled it to 1400 K in 9 ps and then to 100 K, and relaxed it. r²SCAN in our DFT code at 500 eV (PAW, Γ point, dipole correction) then relaxed it for up to 12 steps, towards 0.12 eV/Å. Atoms tagged 0 stayed where the potentials put them, and those tagged 2 moved as one body. The undoped stacks' and crystalline oxides' values were calculated beforehand in our DFT code, with the same PAW files. A threshold shift is the vacuum step of a blank, which is the same stack with a layer of HfO₂, less this stack's. The learned potential is poor for open 4f shells, so it melted Y in place of Dy, and only the DFT relaxation tells the two apart. There Dy is trivalent, with its 4f electrons held in the core, so their levels are left out of the gap.", "check_against_measurements": "This method missed its check: for six elements, differences between mean shifts were 0.32 V off, where 0.25 was allowed and predicting no change gives 0.44. That supports a large change's direction, and not its size. The other quantities are unchecked. Measured with Dy alone, in other stacks: about −0.25 V from a 1 nm cap, of which an unknown share reached the interface (Van Elshocht et al., Journal of Vacuum Science and Technology B 27, 209, 2009). No measured shift was compared for Ra.", "limits": "There is no silicon channel, gate metal or fixed charge, and the layer was put at the interface by hand. The potentials have no explicit long-range electrostatics. PET-MAD's energies favour large dipoles more than r²SCAN's do, so it probably exaggerates differences between layers. The slab's free faces can set its gap. The melt's height is fixed by an assumed volume for each oxide, which the added thickness mostly repeats.", "note": "This is one small glass. Its step scatters from glass to glass by 0.6 to 1.2 V, depending on the layer, so only the mean of many is a prediction. A state's shares are as our DFT code divides it among the atoms, and another division would give other shares.", "caution": "Some of these results are doubtful; see the notes after them.", "zero_of_the_shifts": "The blank only adds HfO₂ to HfO₂, which should shift nothing, yet its vacuum step lies 0.26 ± 0.05 V from that of the stack with no layer, for an unknown cause. So the zero of these shifts is unsure by about that much, and those from the blank were mostly more negative than the measured ones.", "threshold_shift_of_all_cells_V": {"mean": -0.805, "standard_error": 0.084, "cells": 126, "mean_from_the_stack_with_no_layer": -0.534}, "r2SCAN": {"vacuum_step_hafnia_less_silica_eV": -0.234, "slab_gap_eV": 4.054, "highest_filled_state_shares": {"Si": 0.01, "O": 0.95, "Hf": 0.01, "Dy": 0.01, "Ra": 0.01}, "lowest_empty_state_shares": {"Si": 0.22, "O": 0.64, "Hf": 0.02, "Dy": 0.09, "Ra": 0.03}, "threshold_shift_V": -0.617, "largest_force_left_eV_per_angstrom": 0.047, "dopants": {"Dy": {"effective_coordination_number": 4.39, "oxygen_bond_angstrom": 2.216, "share_of_its_oxygens_on_Si": 0.75, "share_of_its_oxygens_on_Hf": 0.38}, "Ra": {"effective_coordination_number": 7.37, "oxygen_bond_angstrom": 2.925, "share_of_its_oxygens_on_Si": 0.26, "share_of_its_oxygens_on_Hf": 0.83}}, "Si_O_Si_bridges": 41, "oxygens_on_one_Si": 14, "O_O_bonds": 0}, "structure_from_the_learned_potentials": {"cell_angstrom": [10.5, 10.5, 29.0], "elements": "Si O Si O O O O O O Si O O O O Si Si O Si O Si O O O O Si O Si Si O O Si O O Si Si Si O O O Si O Si O O O Si Si Si Si O O O O O O O O O O O Si Si O O Si O O Si O O O O O O O Hf Hf O O Hf O O O Hf O O Hf O Hf O O Hf O Hf O O Hf Hf O O Hf O O Hf O O O O Hf Hf Hf O O O O O Hf O Hf O O O O O O O O Hf Hf O O O Hf Hf Hf O O O O O O Hf Hf O O Dy O O Ra O Ra O Ra Dy Dy O O O Ra Dy O O", "tags": "000101000011010100011110011110011111011001010010000110010001110111100011112121111121212121212111112212112121222211122122222112111221221212221222111111111111111111", "positions_angstrom": [[9.522, 5.212, 6.274], [1.116, 10.161, 7.485], [8.882, 2.516, 6.268], [2.266, 9.057, 11.271], [2.77, 6.05, 5.442], [8.084, 7.794, 12.875], [8.828, 3.955, 5.491], [6.67, 3.954, 8.84], [2.35, 8.626, 5.56], [1.227, 9.735, 5.895], [0.477, 7.748, 12.72], [6.901, 0.601, 12.514], [7.623, 1.512, 6.0], [4.25, 8.422, 9.788], [9.323, 7.994, 6.214], [3.442, 4.481, 8.982], [2.025, 3.406, 5.18], [4.542, 7.228, 8.725], [2.175, 1.933, 7.23], [3.432, 9.714, 10.363], [7.748, 2.223, 17.944], [0.212, 1.295, 9.134], [7.618, 5.563, 14.36], [5.944, 7.46, 7.906], [6.15, 8.318, 6.526], [4.526, 10.463, 11.3], [7.411, 1.794, 11.54], [9.75, 7.917, 9.351], [2.815, 0.362, 9.383], [8.635, 5.38, 7.642], [1.447, 2.0, 5.773], [8.557, 1.281, 10.47], [6.092, 2.278, 10.739], [10.372, 1.006, 14.752], [7.44, 7.551, 11.39], [2.527, 4.843, 11.605], [1.71, 0.561, 5.052], [4.214, 3.099, 9.223], [5.468, 9.212, 13.437], [3.375, 7.465, 6.01], [9.518, 6.581, 5.432], [8.042, 7.149, 14.386], [7.717, 8.217, 6.106], [4.401, 5.754, 9.338], [3.365, 7.484, 7.636], [2.111, 4.739, 6.156], [1.363, 7.689, 11.428], [8.258, 4.146, 8.617], [6.875, 0.624, 7.167], [3.033, 4.495, 7.451], [9.944, 7.774, 7.72], [0.783, 10.13, 14.689], [1.282, 4.26, 12.425], [5.924, 9.937, 6.619], [8.842, 2.826, 7.865], [9.703, 9.494, 9.744], [4.935, 7.755, 5.555], [0.576, 4.932, 6.654], [10.242, 9.147, 5.526], [0.603, 7.336, 10.04], [9.236, 0.429, 9.207], [5.749, 2.699, 9.212], [5.98, 1.523, 8.159], [8.467, 7.27, 10.149], [5.862, 9.923, 12.058], [9.03, 4.181, 10.025], [7.914, 3.055, 12.391], [1.67, 0.915, 8.382], [10.326, 1.927, 5.896], [8.086, 10.448, 8.012], [2.213, 4.465, 10.03], [6.67, 8.956, 11.036], [8.076, 8.74, 19.413], [5.147, 0.993, 20.262], [1.444, 4.645, 23.943], [3.111, 8.53, 19.886], [8.45, 6.09, 22.413], [6.267, 6.295, 17.969], [10.185, 6.697, 17.966], [0.866, 8.058, 14.708], [6.391, 3.939, 16.082], [1.133, 4.402, 17.753], [6.692, 2.254, 21.937], [0.895, 3.906, 19.61], [1.438, 2.201, 23.881], [8.402, 6.196, 20.308], [3.193, 3.497, 23.52], [1.064, 5.89, 20.254], [6.694, 3.504, 23.524], [5.077, 6.117, 20.36], [4.947, 9.895, 23.94], [4.437, 5.084, 18.778], [10.191, 7.497, 21.922], [3.42, 1.787, 19.479], [8.139, 0.968, 20.224], [1.085, 8.682, 19.837], [6.602, 10.245, 19.424], [5.928, 2.202, 17.007], [6.697, 10.224, 22.127], [8.45, 9.902, 23.938], [7.604, 2.904, 19.808], [3.197, 4.968, 22.128], [1.443, 8.404, 16.72], [6.725, 7.178, 19.721], [10.194, 10.223, 22.116], [5.307, 8.736, 19.759], [3.192, 2.247, 21.932], [4.904, 5.73, 14.214], [4.948, 0.838, 22.418], [10.197, 8.75, 23.506], [1.445, 0.835, 22.405], [10.186, 2.251, 21.926], [3.065, 3.857, 19.542], [4.029, 5.335, 16.796], [1.287, 6.03, 15.44], [8.446, 2.209, 23.889], [4.948, 6.086, 22.416], [9.38, 3.688, 19.451], [3.199, 8.749, 23.51], [6.708, 7.502, 21.931], [3.201, 7.495, 21.927], [3.199, 10.22, 22.119], [4.941, 4.647, 23.948], [1.391, 1.857, 19.794], [3.169, 7.003, 18.635], [1.447, 7.454, 23.875], [4.002, 2.061, 17.583], [1.57, 6.502, 17.338], [10.105, 7.308, 19.809], [8.457, 7.458, 23.888], [6.696, 4.974, 22.134], [6.366, 0.006, 17.488], [8.445, 0.842, 22.411], [1.446, 6.081, 22.409], [5.864, 5.835, 15.975], [4.94, 2.204, 23.894], [5.613, 1.264, 15.305], [4.952, 7.454, 23.886], [8.446, 4.652, 23.945], [10.196, 4.968, 22.124], [5.858, 3.624, 19.02], [6.702, 8.752, 23.516], [10.193, 3.498, 23.516], [1.448, 9.895, 23.93], [10.372, 1.858, 13.361], [6.171, 4.582, 12.761], [3.057, 10.285, 18.951], [0.48, 1.95, 15.97], [9.224, 4.163, 16.477], [6.311, 6.403, 11.633], [3.393, 10.05, 16.119], [2.871, 8.128, 14.327], [10.302, 0.264, 18.262], [6.973, 10.123, 15.168], [10.096, 3.132, 11.612], [6.802, 7.75, 15.336], [2.544, 6.524, 11.64], [8.858, 0.551, 15.244], [2.554, 3.79, 15.026], [4.24, 7.355, 13.015], [9.41, 7.524, 15.101], [3.979, 4.413, 12.139]]}, "structure_after_r2SCAN": {"cell_angstrom": [10.5, 10.5, 29.0], "elements": "Si O Si O O O O O O Si O O O O Si Si O Si O Si O O O O Si O Si Si O O Si O O Si Si Si O O O Si O Si O O O Si Si Si Si O O O O O O O O O O O Si Si O O Si O O Si O O O O O O O Hf Hf O O Hf O O O Hf O O Hf O Hf O O Hf O Hf O O Hf Hf O O Hf O O Hf O O O O Hf Hf Hf O O O O O Hf O Hf O O O O O O O O Hf Hf O O O Hf Hf Hf O O O O O O Hf Hf O O Dy O O Ra O Ra O Ra Dy Dy O O O Ra Dy O O", "tags": "000101000011010100011110011110011111011001010010000110010001110111100011112121111121212121212111112212112121222211122122222112111221221212221222111111111111111111", "positions_angstrom": [[9.522, 5.212, 6.274], [1.116, 10.161, 7.485], [8.882, 2.516, 6.268], [2.261, 9.038, 11.233], [2.77, 6.05, 5.442], [8.089, 7.802, 12.765], [8.828, 3.955, 5.491], [6.67, 3.954, 8.84], [2.35, 8.626, 5.56], [1.227, 9.735, 5.895], [0.417, 7.627, 12.563], [6.945, 0.526, 12.429], [7.623, 1.512, 6.0], [4.249, 8.413, 9.786], [9.323, 7.994, 6.214], [3.443, 4.464, 8.98], [2.025, 3.406, 5.18], [4.542, 7.228, 8.725], [2.175, 1.933, 7.23], [3.43, 9.71, 10.354], [7.88, 2.071, 17.623], [0.217, 1.299, 9.124], [7.698, 5.476, 14.106], [5.944, 7.46, 7.906], [6.15, 8.318, 6.526], [4.549, 10.471, 11.244], [7.456, 1.758, 11.524], [9.795, 7.916, 9.337], [2.818, 0.357, 9.367], [8.635, 5.38, 7.642], [1.447, 2.0, 5.773], [8.539, 1.267, 10.395], [6.124, 2.306, 10.757], [10.422, 0.81, 14.46], [7.456, 7.533, 11.291], [2.525, 4.786, 11.556], [1.71, 0.561, 5.052], [4.223, 3.083, 9.206], [5.489, 9.116, 13.307], [3.375, 7.465, 6.01], [9.518, 6.581, 5.432], [8.089, 7.054, 14.233], [7.717, 8.217, 6.106], [4.393, 5.748, 9.317], [3.365, 7.484, 7.636], [2.111, 4.739, 6.156], [1.392, 7.642, 11.346], [8.258, 4.146, 8.617], [6.875, 0.624, 7.167], [3.033, 4.495, 7.451], [9.944, 7.774, 7.72], [0.834, 9.95, 14.448], [1.304, 4.182, 12.391], [5.924, 9.937, 6.619], [8.842, 2.826, 7.865], [9.74, 9.491, 9.732], [4.935, 7.755, 5.555], [0.576, 4.932, 6.654], [10.242, 9.147, 5.526], [0.684, 7.333, 9.919], [9.245, 0.408, 9.192], [5.759, 2.696, 9.225], [5.98, 1.523, 8.159], [8.515, 7.25, 10.085], [5.887, 9.876, 11.965], [9.024, 4.19, 10.012], [8.013, 2.994, 12.357], [1.67, 0.915, 8.382], [10.326, 1.927, 5.896], [8.086, 10.448, 8.012], [2.18, 4.413, 9.979], [6.68, 8.93, 10.906], [8.176, 8.552, 19.117], [5.228, 0.806, 19.985], [1.529, 4.469, 23.67], [3.198, 8.388, 19.606], [8.534, 5.914, 22.14], [6.366, 6.111, 17.741], [10.275, 6.479, 17.722], [0.911, 7.891, 14.546], [6.497, 3.795, 15.792], [1.308, 4.239, 17.457], [6.777, 2.078, 21.664], [1.036, 3.745, 19.302], [1.522, 2.025, 23.608], [8.485, 6.023, 20.048], [3.278, 3.321, 23.247], [1.142, 5.708, 19.983], [6.779, 3.328, 23.251], [5.175, 5.934, 20.104], [5.032, 9.72, 23.667], [4.552, 4.898, 18.54], [10.276, 7.321, 21.649], [3.514, 1.597, 19.182], [8.228, 0.793, 19.938], [1.176, 8.495, 19.581], [6.705, 10.072, 19.161], [6.031, 2.081, 16.742], [6.782, 10.048, 21.854], [8.535, 9.726, 23.665], [7.773, 2.727, 19.469], [3.282, 4.792, 21.855], [1.487, 8.268, 16.53], [6.811, 7.013, 19.471], [10.278, 10.047, 21.843], [5.41, 8.572, 19.522], [3.277, 2.071, 21.659], [4.977, 5.632, 14.018], [5.032, 0.662, 22.145], [10.282, 8.575, 23.233], [1.53, 0.659, 22.132], [10.271, 2.075, 21.653], [3.19, 3.675, 19.298], [4.133, 5.175, 16.573], [1.375, 5.914, 15.225], [8.53, 2.033, 23.616], [5.032, 5.91, 22.143], [9.533, 3.516, 19.118], [3.283, 8.573, 23.237], [6.792, 7.326, 21.658], [3.286, 7.319, 21.654], [3.284, 10.044, 21.846], [5.026, 4.472, 23.675], [1.495, 1.694, 19.497], [3.28, 6.837, 18.402], [1.531, 7.278, 23.602], [4.078, 1.943, 17.289], [1.679, 6.366, 17.119], [10.166, 7.154, 19.531], [8.542, 7.282, 23.615], [6.781, 4.799, 21.861], [6.449, -0.128, 17.229], [8.53, 0.666, 22.138], [1.531, 5.906, 22.136], [5.944, 5.679, 15.772], [5.025, 2.028, 23.62], [5.689, 1.149, 15.042], [5.037, 7.279, 23.613], [8.531, 4.476, 23.672], [10.281, 4.793, 21.851], [5.975, 3.424, 18.733], [6.787, 8.576, 23.243], [10.277, 3.322, 23.243], [1.533, 9.72, 23.658], [10.402, 1.56, 13.009], [6.233, 4.515, 12.587], [3.141, 10.116, 18.627], [0.592, 1.798, 15.599], [9.384, 4.069, 16.178], [6.355, 6.36, 11.476], [3.35, 10.087, 15.774], [2.905, 8.026, 14.098], [10.432, 0.055, 17.913], [7.029, 9.976, 15.009], [10.176, 3.038, 11.49], [6.841, 7.609, 15.181], [2.555, 6.467, 11.544], [8.928, 0.376, 14.999], [2.644, 3.58, 14.933], [4.301, 7.248, 12.851], [9.451, 7.394, 14.962], [4.002, 4.36, 11.993]]}, "notes_on_the_results": {"known_limit": "Where our DFT code holds a lanthanide's 4f shell in the core, it uses pslibrary's PAW files with an added f projector. That projector was set by agreement with VASP, so a repeat in VASP isn't wholly independent. "}, "run_times": ["melt and quench of 2 cells with the learned potential PET-MAD, 64 runs (162 atoms): 3,016 to 5,166 s each on 4 vCPUs (AMD EPYC, Intel Xeon).", "r²SCAN relaxation in our DFT code, 126 runs (162 atoms): 286 to 3,027 s each on 16 vCPUs (AMD EPYC, Intel Xeon).", "HSE06 single point in our DFT code, 4 runs (162 atoms): 567 to 840 s each on 16 vCPUs (AMD EPYC)."]}